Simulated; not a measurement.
{"material": "A free film of rutile (P4₂/mnm) TiO2 with (110) faces, 6 layers of cations thick, in a 2×1 cell, at its crystal's own lattice, bare, doped with 1 × (1 La for Ti and 1 interstitial H) in the cell", "series": ["A free film of rutile (P4₂/mnm) TiO2 with (110) faces, 6 layers of cations thick, in a 2×1 cell, at its crystal's own lattice, bare, doped with 1 × (a dopant's neutral group) in the cell. What changes is the dopant.", "A free film of TiO2, 6 layers of cations thick, with 4 in each, at its crystal's own lattice, doped with 1 × (1 La for Ti and 1 interstitial H) in the cell. What changes is the phase and its face."], "method": "Plane-wave PAW DFT in VASP 6.6.1, with static nuclei and a 600 eV cutoff, on a neutral periodic film of Ti23LaO48H with 14 Å of vacuum and a dipole correction. It was cut from the crystal's r²SCAN+rVV10 structure (indexed on a cell of 4.584, 4.584 and 2.951 Å at 90.0°, 90.0° and 90.0°), with a face of 5.901 × 6.483 Å at 90.0°. Energies are on a 2×1 k-mesh that is shifted off Γ. Levels are on a 2×2 one with Γ, which can miss a band's edge, and so are HSE06's energies, as differences from r²SCAN+rVV10's. One-shot HSE06 is HSE06's energy and levels on r²SCAN+rVV10's orbitals, without self-consistency. There is no vibrational energy, substrate or electrode. The cell has 24 cation sites, 4 in each layer, so the dopants aren't dilute. At each depth the learned potential PET-MAD, with an electrostatic term of ours, searched their sites and surroundings, from the undoped film's r²SCAN+rVV10 structure. The dopants stay in the named layers of cations, or for an anion beside them, and anything that only balances their charge may lie about a layer further. The middle is only 2 layers under a face's, so it isn't the bulk. It is both central layers, which dopants may share, so the sign of the vacuum's step there can depend on which the search took. r²SCAN+rVV10 relaxed the lowest few, with every atom free and steps from PET-MAD, and the other functionals' values are single points on the lowest that keeps the phase, or failing that the lowest. For the solution energy the undoped film takes up 1 cation of hexagonal La2O3 and 0.5 H2O and gives off 1 cation of rutile TiO2, with molecules as free ones at 0 K. By our own mark, a doped film keeps its phase if the bonds of the half of its cations that lie furthest from the dopants are, as vectors, within 0.16 Å of the undoped film's on average.", "known_errors": ["r²SCAN+rVV10's segregation energies, against 4 estimated from annealed surfaces (Y in ZrO2 and Al2O3, Ca in MgO and Mg in Al2O3): 143% off on average (our mark is 50%), and 3 are too large in size; 4 of 4 have the right sign. This missed our marks. Their trends across dopants, and the solution energies, are unchecked.", "The crystals' ionisation energies in HSE06, one-shot or self-consistent, against 9 from photoemission on oxides and GaN: 7% off on average (our mark is 10%), and 3 are too large in size; the changes between them are 71% off (mark 50%), and 24 of 27 go the right way. This missed our marks.", "A search with twice the effort, from another seed, found a lower form, by over 0.05 eV a cell, in 3 of 35 of the dopants' depths that keep their phase. The largest gain was 1.05 eV a cell, or 70% of their mean solution energy.", "In PBEsol, Quantum ESPRESSO's energies for each area differ from VASP's by 1.1% on average, in 82 of our bare films.", "On average over the 83 of our bare TiO2 films that had both, one-shot HSE06 differs from self-consistent HSE06 by 1.2% in the energy for each area, -0.04 eV (-0.4%) in the ionisation energy and +0.40 eV (+10.1%) in the gap.", "All these functionals put the anatase, brookite and α-PbO₂-type crystals under rutile, but calorimetry has the first two 27 and 7 meV per cation over it (Ranade et al., 2002), so comparisons of TiO2's phases are biased against rutile.", "A dopant's own empty level may be further off. One-shot gaps are wider than self-consistent ones by 10% in TiO2, 32% in CeO2, and within 5% of them in our other compounds that had both.", "A doped film often has several nearly tied forms, and which is lowest can change the vacuum's step by 1 eV, or as much as its whole size."], "thickness_at_the_crystal's_density_nm": 1.94, "segregation_energy_eV_per_La": {"about": "The film's energy with the dopants there, over that with them in its middle.", "in the top layer": {"r²SCAN+rVV10": -1.962, "r²SCAN": -1.733, "PBEsol": -1.518, "LDA": -1.918, "one-shot HSE06": -1.515, "methods_agree_on_the_sign": "yes"}, "in the second layer": {"r²SCAN+rVV10": -0.816, "r²SCAN": -0.629, "PBEsol": -0.564, "LDA": -0.764, "one-shot HSE06": -0.378, "methods_agree_on_the_sign": "yes"}}, "about_the_edges": "Against the vacuum beside each face. The film's own edges are its last filled and first empty levels, wherever in the film they lie.", "the_undoped_film's_own_edges_eV": {"r²SCAN+rVV10": {"top": {"ionisation_energy": 7.62, "electron_affinity": 5.25}, "bottom": {"ionisation_energy": 7.62, "electron_affinity": 5.26}, "gap": 2.36}, "one-shot HSE06": {"top": {"ionisation_energy": 8.31, "electron_affinity": 4.34}, "bottom": {"ionisation_energy": 8.31, "electron_affinity": 4.35}, "gap": 3.97}}, "about_the_sites": "Coordinations are Hoppe's effective ones, with their weighted bond lengths, and charges are Bader's.", "with_the_dopants": {"in the top layer": {"search": "PET-MAD relaxed 574 starts, of which 0 left the phase, and r²SCAN+rVV10 relaxed 3. Of PET-MAD's starts, 2 came from the forms that like dopants or hosts take. The others ended +0.09 and +0.15 eV from this one.", "r²SCAN+rVV10_change_in_the_bonds_far_from_them_A": 0.01, "that_change_in_each_layer_from_the_top_A": [0.46, 0.1, 0.03, 0.01, 0.01, 0.0], "solution_energy_eV_per_La": {"r²SCAN+rVV10": -0.306, "r²SCAN": -0.203, "PBEsol": -0.224, "LDA": -0.554, "one-shot HSE06": -0.047, "methods_agree_on_the_sign": "yes"}, "change_from_the_undoped_film_in_the_top's_vacuum_over_the_bottom's_eV": {"r²SCAN+rVV10": -2.71, "r²SCAN": -2.72, "PBEsol": -2.6, "LDA": -2.62}, "the_film's_own_edges_eV": {"r²SCAN+rVV10": {"top": {"ionisation_energy": 4.95, "electron_affinity": 2.61}, "bottom": {"ionisation_energy": 7.65, "electron_affinity": 5.31}, "gap": 2.34}, "one-shot HSE06": {"top": {"ionisation_energy": 5.64, "electron_affinity": 1.7}, "bottom": {"ionisation_energy": 8.34, "electron_affinity": 4.4}, "gap": 3.94}}, "r²SCAN+rVV10_sites": [{"what": "La", "depth_under_the_top_layer_A": -0.8, "coordination": 4.4, "bond_A": 2.294, "bader_charge_e": 2.13}, {"what": "H", "depth_under_the_top_layer_A": 1.91, "distances_to_those_before_A": [3.06]}]}, "in the second layer": {"search": "PET-MAD relaxed 574 starts, of which 0 left the phase, and r²SCAN+rVV10 relaxed 1. Of PET-MAD's starts, 2 came from the forms that like dopants or hosts take.", "r²SCAN+rVV10_change_in_the_bonds_far_from_them_A": 0.02, "that_change_in_each_layer_from_the_top_A": [0.42, 0.5, 0.07, 0.04, 0.02, 0.01], "solution_energy_eV_per_La": {"r²SCAN+rVV10": 0.84, "r²SCAN": 0.902, "PBEsol": 0.73, "LDA": 0.6, "one-shot HSE06": 1.09, "methods_agree_on_the_sign": "yes"}, "change_from_the_undoped_film_in_the_top's_vacuum_over_the_bottom's_eV": {"r²SCAN+rVV10": 0.47, "r²SCAN": 0.48, "PBEsol": 0.51, "LDA": 0.5}, "the_film's_own_edges_eV": {"r²SCAN+rVV10": {"top": {"ionisation_energy": 8.04, "electron_affinity": 5.73}, "bottom": {"ionisation_energy": 7.56, "electron_affinity": 5.26}, "gap": 2.31}, "one-shot HSE06": {"top": {"ionisation_energy": 8.73, "electron_affinity": 4.82}, "bottom": {"ionisation_energy": 8.25, "electron_affinity": 4.34}, "gap": 3.91}}, "r²SCAN+rVV10_sites": [{"what": "La", "depth_under_the_top_layer_A": 2.54, "coordination": 6.1, "bond_A": 2.386, "bader_charge_e": 2.18}, {"what": "H", "depth_under_the_top_layer_A": 1.56, "distances_to_those_before_A": [3.59]}]}, "in the middle": {"search": "PET-MAD relaxed 574 starts, of which 0 left the phase, and r²SCAN+rVV10 relaxed 3. Of PET-MAD's starts, 2 came from the forms that like dopants or hosts take. The others ended +0.00 and +0.30 eV from this one.", "r²SCAN+rVV10_change_in_the_bonds_far_from_them_A": 0.05, "that_change_in_each_layer_from_the_top_A": [0.02, 0.03, 0.11, 0.49, 0.18, 0.06], "solution_energy_eV_per_La": {"r²SCAN+rVV10": 1.656, "r²SCAN": 1.531, "PBEsol": 1.294, "LDA": 1.364, "one-shot HSE06": 1.468, "methods_agree_on_the_sign": "yes"}, "change_from_the_undoped_film_in_the_top's_vacuum_over_the_bottom's_eV": {"r²SCAN+rVV10": 1.8, "r²SCAN": 1.81, "PBEsol": 1.73, "LDA": 1.72}, "the_film's_own_edges_eV": {"r²SCAN+rVV10": {"top": {"ionisation_energy": 7.77, "electron_affinity": 6.75}, "bottom": {"ionisation_energy": 5.99, "electron_affinity": 4.96}, "gap": 1.03}, "one-shot HSE06": {"top": {"ionisation_energy": 8.47, "electron_affinity": 5.83}, "bottom": {"ionisation_energy": 6.68, "electron_affinity": 4.04}, "gap": 2.64}}, "r²SCAN+rVV10_sites": [{"what": "La", "depth_under_the_top_layer_A": 10.73, "coordination": 5.4, "bond_A": 2.312, "bader_charge_e": 2.13}, {"what": "H", "depth_under_the_top_layer_A": 8.21, "distances_to_those_before_A": [2.91]}]}}, "r²SCAN+rVV10_structure_with_the_dopants_in_the_top_layer": {"cell_A": [[5.901, 0.0, 0.0], [0.0, 6.483, 0.0], [0.0, 0.0, 33.0]], "fractional_positions": {"O": "0.0002 0.0147 0.7881; 0.5002 0.9767 0.7868; 0.2328 0.3283 0.7575; 0.7676 0.3283 0.7575; 0.7831 0.7217 0.7482; 0.2174 0.7217 0.7482; 0.0002 0.0364 0.7092; 0.5002 0.0432 0.7092; 0.5002 0.4853 0.6861; 0.0002 0.4918 0.6833; 0.2513 0.8055 0.6507; 0.7491 0.8055 0.6507; 0.2510 0.1995 0.6460; 0.7492 0.1995 0.6460; 0.5002 0.5114 0.6078; 0.0002 0.5068 0.6075; 0.0001 0.9947 0.5881; 0.5001 0.9943 0.5880; 0.2510 0.3034 0.5487; 0.7499 0.3034 0.5487; 0.2499 0.6945 0.5474; 0.7507 0.6946 0.5474; 0.0004 0.0007 0.5107; 0.5004 0.0001 0.5107; 0.5004 0.4971 0.4872; 0.0004 0.4965 0.4872; 0.2504 0.8031 0.4499; 0.7506 0.8031 0.4499; 0.2505 0.1930 0.4495; 0.7503 0.1930 0.4495; 0.5003 0.4986 0.4102; 0.0003 0.4986 0.4102; 0.5005 0.9970 0.3896; 0.0004 0.9971 0.3896; 0.2505 0.2995 0.3499; 0.7505 0.2995 0.3499; 0.2504 0.6956 0.3496; 0.7504 0.6956 0.3496; 0.0005 0.9977 0.3121; 0.5005 0.9977 0.3121; 0.5005 0.4962 0.2891; 0.0005 0.4962 0.2891; 0.2505 0.8077 0.2476; 0.7505 0.8077 0.2476; 0.7505 0.1846 0.2474; 0.2505 0.1845 0.2474; 0.0004 0.4964 0.2119; 0.5004 0.4964 0.2119", "La": "0.5002 0.5658 0.7807", "Ti": "0.2430 0.0247 0.7538; 0.7574 0.0246 0.7538; 0.0002 0.5105 0.7376; 0.5001 0.0014 0.6538; 0.0001 0.0146 0.6534; 0.2502 0.5075 0.6429; 0.7503 0.5075 0.6429; 0.2495 0.9993 0.5523; 0.7493 0.9993 0.5523; 0.9998 0.4993 0.5435; 0.4998 0.4998 0.5435; 0.9999 0.9988 0.4544; 0.4999 0.9985 0.4544; 0.2499 0.4986 0.4456; 0.7500 0.4986 0.4456; 0.2504 0.9989 0.3548; 0.7504 0.9989 0.3548; 0.5004 0.4985 0.3442; 0.0004 0.4985 0.3441; 0.5004 0.9962 0.2579; 0.0004 0.9962 0.2579; 0.2503 0.4959 0.2439; 0.7503 0.4959 0.2439", "H": "0.5002 0.3484 0.6985"}}, "run_times": ["a crystal's r²SCAN+rVV10 relaxation in VASP, with steps from PET-MAD, 2 runs (5 to 6 atoms): 218 to 442 s each on 8 vCPUs (AMD EPYC).", "a search of the faces with the learned potential PET-MAD, 4 runs (36 to 72 atoms): 146 to 462 s each on 16 vCPUs (AMD EPYC).", "a film's r²SCAN+rVV10 relaxation in VASP, with steps from PET-MAD, 23 runs (36 to 73 atoms): 1,017 to 6,274 s each on 16 vCPUs (AMD EPYC, Intel Xeon).", "a search of the dopants' sites with the learned potential PET-MAD, 12 runs (73 atoms): 195 to 398 s each on 32 vCPUs (AMD EPYC, Intel Xeon).", "a search of the dopants' sites with the learned potential PET-MAD, 3 runs (73 atoms): 79 to 111 s each on 8 vCPUs (AMD EPYC).", "a film's single points in VASP, in r²SCAN+rVV10, r²SCAN, PBEsol and the LDA, with Bader's charges by critic2, 4 runs (72 to 73 atoms): 2,287 to 3,639 s each on 16 vCPUs (AMD EPYC, Intel Xeon).", "a film's one-shot HSE06 single point in VASP, after one in r²SCAN+rVV10, 4 runs (72 to 73 atoms): 2,162 to 2,778 s each on 16 vCPUs (AMD EPYC).", "a crystal's single points in VASP, in r²SCAN+rVV10, r²SCAN, PBEsol and the LDA, with Bader's charges by critic2, 3 runs (5 to 12 atoms): 165 to 297 s each on 8 vCPUs (AMD EPYC).", "a crystal's one-shot HSE06 single point in VASP, after one in r²SCAN+rVV10, 3 runs (5 to 12 atoms): 133 to 351 s each on 8 vCPUs (AMD EPYC).", "a molecule's r²SCAN+rVV10 relaxation in VASP, and its single points in the other functionals (3 atoms): 457 s on 16 vCPUs (AMD EPYC).", "a film's relaxation in VASP, with steps from PET-MAD, with no result, 2 runs: 5,416 to 6,626 s each on 16 vCPUs (Intel Xeon)."]}